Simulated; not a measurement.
{"formula": "IrIn3", "space_group": "P4_2/mnm", "property": "surface energy and work function", "of": {"face": "(0 0 1)", "termination": "In, with IrIn at 1.76 Å beneath it as cut"}, "method": {"name": "r²SCAN on a slab", "program": "dft", "known_error": "In our r²SCAN tests, work functions were 0.2 eV too low on average and up to 0.7 (37 faces of 16 crystals), and five elements' mean surface energies within 21% of measurement; compounds' are untested."}, "notes": ["The surface stress is rough: in our test on one face of a metal, it went from 0.8 to 1.9 N/m with the mesh and the thickness.", "The cut parts a slightly buckled plane of atoms, and a face that ends in the whole plane can have very different values.", "The cut breaks 16.1 In–In (3.27 Å) and 8.1 Ir–In (2.67 Å) bonds per nm², for the two new faces together.", "The slab is bare and stoichiometric. A learned potential (PET-OMat) chose its cut and starting positions, from which r²SCAN relaxed it. A reconstruction may have been missed, and no other thickness was tried.", "The values leave out spin–orbit coupling."], "structure": {"cell": {"a": 7.039, "c": 7.262}, "sites": [["Ir", "4f", 0.158, 0.158, 0], ["In", "4c", 0, 0.5, 0], ["In", "8j", 0.3501, 0.3501, 0.2572]], "relaxed_in": "r²SCAN", "starting_structure": "a calculated one from the Materials Project", "slab": {"atoms": 32, "thickness_A": 14.5, "surface_cell": {"a": 7.04, "b": 7.04, "gamma": 90.0}}}, "values": {"surface_energy_J_per_m2": 0.9, "work_function_eV": 4.42, "tensile_surface_stress_averaged_over_directions_N_per_m": 0.4, "outer_atoms_move_out_from_slab_middle_A": {"In": -0.09}}, "ground_state": {"method": "r²SCAN", "program": "dft", "energy_above_hull_meV_per_atom": 0, "magnetic_order": "none"}, "run_times": {"this_property": ["The learned potential PET-OMat, first guess at the structure, which DFT may not use (16 atoms): 14 s on 4 vCPUs (AMD EPYC).", "The learned potential PET-OMat, screening and relaxations of candidate slabs, 3 runs (at most 112 atoms): from 57 s (1 face) to 5.3 min (13 faces) on 16 vCPUs (AMD EPYC), summing to 7.7 min.", "r²SCAN relaxation in a fixed cell, 5 runs (cell with vacuum): from 48 s (32 atoms, 36 k-points, 7 steps) to 3.1 min (48 atoms, 16 k-points, 10 steps) on 16 vCPUs (AMD EPYC), summing to 9.8 min.", "r²SCAN single point, 9 runs: from 22 s (16 atoms, 576 k-points) to 2.1 min (64 atoms, 32 k-points, cell with vacuum) on 16 vCPUs (AMD EPYC), summing to 11 min.", "Together these used 7.6 vCPU-hours.", "These runs were for 5 cuts of its faces together."]}}